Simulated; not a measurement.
{"formula": "BaZnCl4", "space_group": "Pbcn", "property": "Seebeck coefficient against doping and temperature", "of": {"carriers": "electrons"}, "method": {"name": "Boltzmann equation at a constant relaxation time, on HSE06's bands with spin–orbit coupling, as our own script fitted them to its levels and r²SCAN's", "program": "The DFT code and BoltzTraP2 26.3.1", "known_error": "In our only tests with gaps over 1 eV in r²SCAN, on three oxides and TiCoSb, whose gaps reach 2.2 eV, it fell short of all 14 measured coefficients, typically by a third. Our checks add no k-points between the lines that a note describes, so a value can occasionally be off by several times what they show, above all where many bands cross near an edge, as in a supercell."}, "notes": ["Each mass is that of one parabolic band with as many electrons and the same conductivity or Seebeck coefficient.", "The values without an axis are for grains of all orientations side by side.", "While one sign of carrier conducts, the coefficient depends on how the relaxation time changes with energy, and not on its length. The second set of values has scattering in proportion to the density of states, which in doped crystals missed measurements by more, nearly always falling short, and sometimes had the wrong sign.", "Doping only moves the Fermi level in the static crystal's bands, which is crude at 10²¹ per cm³. Phonon drag and polarons are left out, and whether the crystal can be so doped or so heated isn't calculated.", "The remaining notes are on the crystal's structure and ground state.", "The gap of a halide in r²SCAN+rVV10 is typically 25 to 35% too narrow, by our tests."], "values": {"net_doping_per_cm3": [1e+18, 1e+19, 1e+20, 1e+21], "seebeck_coefficient_microvolt_per_K": {"300 K": [-393, -203, -66, -39], "600 K": [-487, -292, -126, -59], "900 K": [-554, -358, -182, -76]}, "seebeck_coefficient_with_scattering_by_density_of_states_microvolt_per_K": {"300 K": [-346, -160, -35, 25], "600 K": [-431, -237, -70, 50], "900 K": [-483, -287, -104, 38]}, "seebeck_coefficient_by_axis_microvolt_per_K": {"a": {"300 K": [-395, -205, -70, -45], "600 K": [-495, -301, -138, -65], "900 K": [-570, -374, -199, -83]}, "b": {"300 K": [-392, -203, -64, null], "600 K": [-484, -288, -117, null], "900 K": [-539, -342, -160, -30]}, "c": {"300 K": [-391, -201, -60, -49], "600 K": [-480, -285, -117, -77], "900 K": [-547, -351, -176, -97]}}, "conductivity_over_relaxation_time_1e18_per_ohm_m_s": {"300 K": [0.06, 0.59, 5.3, 29], "600 K": [0.056, 0.55, 5.0, 27], "900 K": [0.048, 0.48, 4.3, 24]}, "conductivity_over_relaxation_time_by_axis_1e18_per_ohm_m_s": {"a": {"300 K": [0.071, 0.71, 6.6, 52], "600 K": [0.068, 0.68, 6.5, 45], "900 K": [0.063, 0.62, 5.9, 39]}, "b": {"300 K": [0.057, 0.56, 5.0, 16], "600 K": [0.052, 0.52, 4.6, 15], "900 K": [0.044, 0.43, 3.8, 14]}, "c": {"300 K": [0.052, 0.51, 4.4, 19], "600 K": [0.046, 0.46, 4.0, 19], "900 K": [0.039, 0.38, 3.4, 18]}}, "fermi_level_above_the_conduction_band_bottom_eV": {"300 K": [-0.05, 0.02, 0.16, 0.44], "600 K": [-0.16, -0.04, 0.14, 0.42], "900 K": [-0.3, -0.12, 0.09, 0.39]}, "conductivity_mass_in_electron_masses": {"300 K": [0.47, 0.48, 0.53, 0.96], "600 K": [0.51, 0.51, 0.56, 1.1], "900 K": [0.58, 0.59, 0.65, 1.2]}, "seebeck_mass_in_electron_masses": {"300 K": [0.46, 0.46, 0.48, 1.3], "600 K": [0.48, 0.48, 0.52, 1.0], "900 K": [0.53, 0.54, 0.59, 0.88]}, "highest_power_factor_over_relaxation_time_1e10_W_per_m_K2_s": {"300 K": 4.6, "600 K": 10, "900 K": 16}, "doping_at_that_power_factor_per_cm3": {"300 K": 9e+20, "600 K": 7e+20, "900 K": 4e+20}, "seebeck_coefficient_at_that_power_factor_microvolt_per_K": {"300 K": -41, "600 K": -68, "900 K": -112}, "with_a_coefficient_of_at_least_100_microvolt_per_K": {"highest_power_factor_over_relaxation_time_1e10_W_per_m_K2_s": {"300 K": 2.7, "600 K": 8.1}, "doping_at_that_power_factor_per_cm3": {"300 K": 3e+19, "600 K": 2e+20}, "seebeck_coefficient_at_that_power_factor_microvolt_per_K": {"300 K": -134, "600 K": -100}}, "gap_of_these_bands_eV": 6.23}, "structure": {"cell": {"a": 6.487, "b": 15.28, "c": 6.755}, "sites": [["Ba", "4c", 0, 0.1291, 0.25], ["Zn", "4c", 0, 0.3897, 0.25], ["Cl", "8d", 0.1425, 0.299, 0.0189], ["Cl", "8d", 0.2458, 0.037, 0.9071]], "relaxed_in": "r²SCAN+rVV10", "starting_structure": "a measured one from the Crystallography Open Database"}, "ground_state": {"method": "r²SCAN+rVV10", "program": "dft", "energy_above_hull_meV_per_atom": 0, "magnetic_order": "none"}, "notes_on_the_results": {"notes": ["The bands are r²SCAN's, corrected by a fit to HSE06's own levels at 35 k-points. Near the edges the fit misses a point that is left out of it by about 2 meV, on average.", "The bands have a gap of 6.23 eV, against a gap of 5.43 eV in r²SCAN with spin–orbit coupling.", "The sums count the calculated bands' states within 1.2 eV of the band edges, with BoltzTraP2's limit on the Fermi function's argument (fd._FD_XMAX) set to 60. For the second set, our script finds the mean squared velocity at each energy in bins of 0.005 meV, on up to eight randomly shifted k-meshes.", "BoltzTraP2 interpolated the bands from 297 k-points that symmetry leaves distinct, and misses further points near the edges by about 2 meV. The crystal's lattice planes lie up to 15.3 Å apart, so each k-point near a band edge was put on a line of 16 across the zone, at right angles to those planes. As a check, the sums were repeated with lines of half as many, and with a Fourier series that is smoother from one line to the next, each time with other random shifts. That changes the given tables of Seebeck coefficients and conductivities by 5% or less, with a coefficient's size taken as at least 86 μV/K and at most 500. Any that it changes by over 5%, or doesn't give, is null, as is an axis's coefficient wherever its conductivity is. So is any mass or power factor that rests on one, or itself changes by over 10%, or whose best doping isn't settled.", "The highest power factor is sought among the dopings of 10¹⁷ to 10²¹ per cm³ that give the coefficient the carriers' own sign, and leave the Fermi level within 0.5 eV of the gap. At 300 and 600 K its coefficient is under 100 μV/K in size, so the carriers' own conduction of heat would leave a poor thermoelectric."]}, "run_times": {"this_property": ["r²SCAN single point (24 atoms, 18 k-points): 16 s on 4 vCPUs (AMD EPYC).", "r²SCAN single point (24 atoms, 60 k-points): 12 s on 16 vCPUs (AMD EPYC).", "r²SCAN single point with band energies (24 atoms, 18 k-points, bands at 36 k-points): 19 s on 16 vCPUs (AMD EPYC).", "r²SCAN single point with band energies (24 atoms, 18 k-points, bands at 4 k-points): 19 s on 4 vCPUs (AMD EPYC).", "r²SCAN+SOC single point with band energies, 4 runs (24 atoms, 18 k-points): from 28 s (bands at 5 k-points) to 2.2 min (bands at 29 k-points) on 16 vCPUs (Intel Xeon), summing to 5.4 min.", "Gaussian-process model of a hybrid's correction to the bands, 3 runs: 1 s each on 4 vCPUs (AMD EPYC), summing to 3 s.", "HSE06+SOC single point with band energies, 5 runs (24 atoms, 8 k-points, bands at 6 k-points, light settings): 2.5 to 3.5 min each on 32 vCPUs (Intel Xeon), summing to 15 min.", "r²SCAN+SOC single point with band energies, 4 runs (24 atoms, 18 k-points): from 1.7 min to 2.4 min (both of those: bands at 56 k-points) on 16 vCPUs (Intel Xeon), summing to 7.9 min.", "BoltzTraP2, band interpolation and Boltzmann transport, 3 runs (24 atoms, 34 bands): from 27 s (160 irreducible k-points) to 39 s (297 irreducible k-points) on 4 vCPUs (Intel Xeon), summing to 1.7 min.", "Together these used 12 vCPU-hours."]}}